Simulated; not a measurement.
{"formula": "VO(PO4)", "space_group": "Pnma", "property": "elastic stiffness", "method": {"name": "r²SCAN, from the stresses under strains of about 1% with the atoms relaxed, at 0 K", "program": "dft", "known_error": "In our tests of r²SCAN on semiconductors and insulators without moments, the bulk modulus was typically 6% from the measured one (167 crystals), and the shear modulus 4%, mostly too high (57)."}, "notes": ["The constants are the independent ones, in Voigt's notation, with x along a and y in the plane of a and b.", "The first three moduli are a polycrystal's, as Hill's means of Reuss's and Voigt's bounds, and they give the sound speeds and the Debye temperature. The hydrostatic bulk modulus is a single crystal's, in the limit of zero pressure. The minimum conductivity is Cahill's estimate of what vibrations alone would carry in the same solid fully disordered, at high temperature, and isn't the crystal's.", "An elastically stable crystal can still have unstable vibrations.", "The remaining notes are on the crystal's structure and ground state.", "In our tests on thirteen oxides of pentavalent V, the gap in r²SCAN was from 13% narrower than the measured one to 30% wider, and more often wider."], "caution": "Some of these results are doubtful; see the notes after them.", "values": {"bulk_modulus_GPa": 50.5, "shear_modulus_GPa": 37.7, "young_modulus_GPa": 90.5, "poisson_ratio": 0.2, "elastically_stable": true, "elastic_constants_GPa": {"C11": 59.1, "C12": 35.5, "C13": 20.6, "C22": 251, "C23": 32.7, "C33": 60.6, "C44": 31.8, "C55": 45.8, "C66": 38.9}, "density_g_per_cm3": 3.23, "hydrostatic_bulk_modulus_GPa": 40.1, "bulk_modulus_bounds_GPa": [40.1, 61.0], "shear_modulus_bounds_GPa": [33.2, 42.1], "universal_anisotropy_index": 1.9, "bulk_over_shear_modulus": 1.34, "young_moduli_along_x_y_z_GPa": [49.6, 222, 51.6], "linear_compressibilities_along_x_y_z_per_TPa": [12.4, 0.68, 11.9], "longitudinal_sound_speed_km_per_s": 5.59, "transverse_sound_speed_km_per_s": 3.42, "mean_sound_speed_km_per_s": 3.77, "debye_temperature_K": 492, "minimum_lattice_thermal_conductivity_W_per_m_K": 1.3}, "structure": {"cell": {"a": 7.654, "b": 6.151, "c": 7.08}, "sites": [["V", "4c", 0.1735, 0.25, 0.232], ["P", "4c", 0.3803, 0.25, 0.618], ["O", "4c", 0.0485, 0.25, 0.9978], ["O", "4c", 0.2177, 0.25, 0.4875], ["O", "4c", 0.3658, 0.25, 0.1545], ["O", "8d", 0.1258, 0.5503, 0.246]], "relaxed_in": "r²SCAN", "starting_structure": "a measured one from the Crystallography Open Database"}, "ground_state": {"method": "r²SCAN", "program": "dft", "energy_above_hull_meV_per_atom": 0, "magnetic_order": "none"}, "notes_on_the_results": {"notes": ["The crystal is so anisotropic that its polycrystal's bulk modulus, and what follows from that, is only a rough guide."]}, "run_times": {"this_property": ["r²SCAN relaxation in a fixed cell for the elastic constants, 5 runs (28 atoms, 54 k-points): from 11 s (3 steps) to 31 s (6 steps) on 16 vCPUs, summing to 91 s.", "r²SCAN relaxation in a fixed cell for the elastic constants, 2 runs (28 atoms, 54 k-points, 6 steps): 3 s each on one H100 GPU.", "Together these used 24 vCPU-minutes and 7 s of an H100."]}}